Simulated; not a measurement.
{"material": "amorphous SiO₂/largely crystalline HfO₂ with an oxide layer of 50% Ba and 50% Pa", "family": "dipole layers between amorphous silica and largely crystalline hafnia", "design": {"dopant": "Ba", "codopant": "Pa", "share": 50}, "added_cations_1e14_per_cm2": {"Ba": 3.63, "Pa": 3.63}, "method": "Learned potentials made this structure. NEP89 quenched the two films, and PET-MAD relaxed them, and then, with every mass set to 25 u, melted the middle of the stack at 5000 K, held it at 3200 K for 4.5 ps, cooled it to 1400 K in 9 ps and then to 100 K, and relaxed it. r²SCAN at 500 eV (PAW, Γ point, dipole correction) then relaxed it for up to 12 steps, towards 0.12 eV/Å. Atoms tagged 0 stayed where the potentials put them, and those tagged 2 moved as one body. The undoped stacks' and crystalline oxides' values were calculated beforehand in the DFT code, with the same PAW files. A threshold shift is the vacuum step of a blank, which is the same stack with a layer of HfO₂, less this stack's.", "check_against_measurements": "This method missed its check: for six elements, differences between mean shifts were 0.32 V off, where 0.25 was allowed and predicting no change gives 0.44. That supports a large change's direction, and not its size. The other quantities are unchecked. No measured shift was compared for Ba. No measured shift was compared for Pa.", "limits": "There is no silicon channel, gate metal or fixed charge, and the layer was put at the interface by hand. The potentials have no explicit long-range electrostatics. PET-MAD's energies favour large dipoles more than r²SCAN's do, so it probably exaggerates differences between layers. The slab's free faces can set its gap. The melt's height is fixed by an assumed volume for each oxide, which the added thickness mostly repeats.", "note": "This is one small glass. Its step scatters from glass to glass by 0.6 to 1.2 V, depending on the layer, so only the mean of many is a prediction. A state's shares are as the DFT code divides it among the atoms, and another division would give other shares.", "zero_of_the_shifts": "The blank only adds HfO₂ to HfO₂, which should shift nothing, yet its vacuum step lies 0.26 ± 0.05 V from that of the stack with no layer, for an unknown cause. So the zero of these shifts is unsure by about that much, and those from the blank were mostly more negative than the measured ones.", "threshold_shift_of_all_cells_V": {"mean": -0.665, "standard_error": 0.073, "cells": 128, "mean_from_the_stack_with_no_layer": -0.401}, "r2SCAN": {"vacuum_step_hafnia_less_silica_eV": -1.873, "slab_gap_eV": 2.631, "highest_filled_state_shares": {"O": 0.93, "Si": 0.04, "Hf": 0.0, "Ba": 0.02, "Pa": 0.0}, "lowest_empty_state_shares": {"O": 0.15, "Si": 0.0, "Hf": 0.01, "Ba": 0.0, "Pa": 0.83}, "threshold_shift_V": 0.857, "largest_force_left_eV_per_angstrom": 0.085, "dopants": {"Ba": {"effective_coordination_number": 5.43, "oxygen_bond_angstrom": 2.714, "share_of_its_oxygens_on_Si": 0.52, "share_of_its_oxygens_on_Hf": 0.43}, "Pa": {"effective_coordination_number": 5.54, "oxygen_bond_angstrom": 2.183, "share_of_its_oxygens_on_Si": 0.27, "share_of_its_oxygens_on_Hf": 0.73}}, "Si_O_Si_bridges": 42, "oxygens_on_one_Si": 12, "O_O_bonds": 0}, "structure_from_the_learned_potentials": {"cell_angstrom": [10.5, 10.5, 30.0], "elements": "O Si O O O Si Si Si Si O O Si O O O O Si O O O O O O Si O Si O O O O O Si O O O O Si O O Si O O Si O Si Si O O O Si Si Si Si O Si Si O Si O O O Si Si O O O O O O O O O O Hf O O O Hf Hf Hf O O O Hf O O O O Hf Hf Hf Hf O Hf Hf O O O O O Hf Hf O O O Hf Hf Hf O O O O O O O Hf O O O O O O O Hf O O Hf Hf Hf O O Hf O O O O Hf O O O O O O Hf Ba Pa Ba O O O Ba O Pa Pa O Ba O O O O O Pa O O O O", "tags": "1001110111111100000110001101011101111010101110000101000111010000011100012222111221212111111121221122212122212222111211122112121221112211221122121111111111111111111111", "positions_angstrom": [[4.97, 6.716, 12.16], [4.524, 10.298, 5.95], [1.972, 4.996, 6.496], [3.18, 0.247, 9.62], [9.396, 3.827, 11.231], [4.862, 2.878, 12.066], [3.104, 3.962, 7.066], [6.628, 6.66, 11.89], [6.964, 9.518, 10.588], [0.541, 8.564, 10.618], [2.184, 2.356, 15.032], [0.738, 9.544, 11.904], [4.034, 1.439, 11.812], [4.759, 3.805, 10.74], [4.598, 0.019, 7.588], [3.506, 0.895, 5.287], [0.924, 6.164, 6.961], [7.426, 4.479, 6.343], [9.435, 8.549, 8.66], [2.345, 2.785, 10.467], [6.98, 10.248, 12.077], [1.912, 10.171, 6.892], [0.801, 6.593, 8.53], [9.848, 1.529, 6.294], [7.285, 6.638, 13.358], [1.611, 1.61, 16.338], [3.828, 8.836, 5.726], [8.619, 1.6, 13.181], [4.62, 3.964, 6.399], [4.224, 3.527, 13.401], [7.834, 9.986, 14.524], [10.374, 7.528, 9.535], [3.237, 8.404, 8.244], [4.852, 6.261, 9.661], [7.146, 7.96, 11.021], [2.672, 5.547, 10.893], [2.738, 1.236, 10.785], [7.57, 10.186, 7.543], [8.194, 4.07, 13.965], [2.565, 8.672, 6.77], [9.714, 9.834, 12.568], [9.697, 3.078, 6.701], [7.46, 2.738, 13.49], [3.394, 8.254, 10.867], [3.856, 6.75, 10.861], [2.15, 1.126, 6.17], [9.974, 0.565, 7.607], [9.91, 5.659, 6.577], [6.497, 2.114, 6.93], [2.299, 4.332, 9.834], [7.138, 0.727, 6.36], [8.295, 10.497, 13.048], [8.919, 4.444, 7.049], [8.658, 4.427, 8.668], [4.135, 9.626, 8.873], [5.687, 4.886, 9.926], [5.555, 9.583, 9.768], [9.67, 4.696, 9.96], [6.092, 4.233, 8.545], [1.429, 0.532, 11.514], [2.488, 2.455, 7.066], [8.942, 10.105, 8.426], [6.124, 3.7, 7.002], [1.508, 7.546, 6.287], [8.492, 1.073, 5.515], [6.875, 5.354, 10.943], [8.238, 10.32, 9.91], [9.599, 6.331, 10.297], [3.309, 4.565, 8.531], [6.03, 0.002, 5.414], [0.724, 1.404, 5.437], [6.506, 2.172, 14.688], [3.519, 2.727, 22.895], [5.269, 3.843, 23.176], [0.022, 5.253, 22.695], [5.262, 5.214, 24.645], [1.686, 3.904, 21.002], [6.787, 0.116, 20.7], [3.333, 5.091, 20.522], [7.022, 1.26, 24.286], [7.02, 0.004, 22.704], [6.276, 6.391, 18.953], [1.768, 10.464, 24.658], [5.438, 2.546, 19.276], [7.017, 7.977, 22.887], [5.321, 9.271, 21.02], [1.795, 9.237, 21.074], [0.3, 4.342, 18.848], [1.706, 7.828, 19.201], [3.601, 10.426, 20.573], [10.373, 5.254, 20.613], [0.103, 10.461, 20.482], [3.508, 5.254, 22.695], [8.735, 2.512, 18.164], [8.773, 3.842, 23.179], [8.766, 5.217, 24.646], [6.492, 7.086, 16.232], [6.084, 9.715, 17.234], [8.775, 10.464, 24.656], [5.27, 10.465, 24.659], [5.267, 9.095, 23.186], [1.59, 2.665, 19.087], [3.516, 0.003, 22.702], [3.229, 9.106, 18.945], [0.022, 2.727, 22.897], [3.513, 6.505, 24.28], [1.77, 3.844, 23.183], [7.164, 5.213, 20.367], [0.021, 0.005, 22.698], [0.016, 7.979, 22.89], [5.273, 2.407, 24.706], [1.762, 7.658, 24.71], [8.791, 4.035, 21.101], [8.854, 6.417, 20.071], [7.289, 1.304, 19.224], [3.521, 1.258, 24.286], [5.31, 1.496, 21.067], [8.684, 9.751, 20.953], [1.54, 6.458, 20.642], [1.772, 2.407, 24.713], [5.267, 7.655, 24.708], [1.592, 8.952, 13.111], [0.429, 2.472, 17.091], [7.014, 6.508, 24.275], [3.53, 3.519, 19.257], [7.012, 5.253, 22.691], [6.804, 0.573, 15.93], [8.768, 9.095, 23.182], [0.022, 1.256, 24.286], [5.504, 2.274, 17.176], [4.646, 0.425, 15.3], [7.594, 5.681, 15.092], [7.024, 2.728, 22.892], [8.763, 7.657, 24.707], [0.158, 9.144, 19.024], [1.964, 1.141, 20.316], [1.765, 9.095, 23.183], [3.515, 7.978, 22.896], [0.749, 5.154, 14.789], [5.279, 4.368, 20.937], [1.766, 5.215, 24.657], [8.771, 2.408, 24.713], [3.758, 8.075, 16.322], [0.015, 6.509, 24.28], [4.162, 9.231, 13.119], [4.367, 3.157, 15.545], [8.237, 8.041, 18.113], [9.152, 6.628, 15.946], [0.959, 6.945, 17.565], [2.739, 1.827, 17.523], [0.435, 3.259, 12.952], [5.877, 4.719, 15.716], [3.926, 10.072, 17.091], [0.229, 5.074, 16.638], [0.727, 4.336, 9.45], [0.258, 8.587, 15.188], [3.476, 6.386, 19.0], [7.129, 3.753, 19.009], [1.604, 10.5, 16.209], [4.549, 0.678, 18.955], [6.455, 2.694, 12.222], [4.862, 6.362, 17.228], [8.437, 1.14, 16.829], [8.811, 4.13, 16.851], [10.14, 1.693, 19.476], [3.405, 4.798, 16.539]]}, "structure_after_r2SCAN": {"cell_angstrom": [10.5, 10.5, 30.0], "elements": "O Si O O O Si Si Si Si O O Si O O O O Si O O O O O O Si O Si O O O O O Si O O O O Si O O Si O O Si O Si Si O O O Si Si Si Si O Si Si O Si O O O Si Si O O O O O O O O O O Hf O O O Hf Hf Hf O O O Hf O O O O Hf Hf Hf Hf O Hf Hf O O O O O Hf Hf O O O Hf Hf Hf O O O O O O O Hf O O O O O O O Hf O O Hf Hf Hf O O Hf O O O O Hf O O O O O O Hf Ba Pa Ba O O O Ba O Pa Pa O Ba O O O O O Pa O O O O", "tags": "1001110111111100000110001101011101111010101110000101000111010000011100012222111221212111111121221122212122212222111211122112121221112211221122121111111111111111111111", "positions_angstrom": [[4.938, 6.745, 12.094], [4.524, 10.298, 5.95], [1.972, 4.996, 6.496], [3.137, 0.26, 9.555], [9.417, 3.81, 11.235], [4.884, 2.82, 12.015], [3.104, 3.962, 7.066], [6.59, 6.676, 11.809], [6.979, 9.525, 10.573], [0.566, 8.545, 10.582], [2.297, 1.946, 14.991], [0.771, 9.477, 11.895], [4.064, 1.394, 11.717], [4.763, 3.789, 10.732], [4.598, 0.019, 7.588], [3.506, 0.895, 5.287], [0.924, 6.164, 6.961], [7.426, 4.479, 6.343], [9.435, 8.549, 8.66], [2.32, 2.785, 10.482], [7.026, 10.165, 12.101], [1.912, 10.171, 6.892], [0.801, 6.593, 8.53], [9.848, 1.529, 6.294], [7.214, 6.638, 13.289], [1.605, 1.136, 16.218], [3.828, 8.836, 5.726], [8.633, 1.488, 13.205], [4.62, 3.964, 6.399], [4.228, 3.386, 13.374], [7.869, 9.859, 14.548], [10.366, 7.518, 9.524], [3.237, 8.404, 8.244], [4.859, 6.253, 9.62], [7.135, 7.943, 10.928], [2.672, 5.565, 10.863], [2.726, 1.224, 10.741], [7.57, 10.186, 7.543], [8.115, 3.922, 14.012], [2.565, 8.672, 6.77], [9.753, 9.758, 12.543], [9.697, 3.078, 6.701], [7.431, 2.572, 13.499], [3.422, 8.283, 10.737], [3.845, 6.77, 10.786], [2.15, 1.126, 6.17], [9.974, 0.565, 7.607], [9.91, 5.659, 6.577], [6.497, 2.114, 6.93], [2.286, 4.337, 9.824], [7.138, 0.727, 6.36], [8.346, 10.369, 13.085], [8.919, 4.444, 7.049], [8.658, 4.427, 8.668], [4.135, 9.626, 8.873], [5.676, 4.876, 9.914], [5.548, 9.646, 9.799], [9.666, 4.688, 9.962], [6.092, 4.233, 8.545], [1.468, 0.489, 11.535], [2.488, 2.455, 7.066], [8.942, 10.105, 8.426], [6.124, 3.7, 7.002], [1.508, 7.546, 6.287], [8.492, 1.073, 5.515], [6.862, 5.337, 10.928], [8.248, 10.336, 9.908], [9.599, 6.322, 10.298], [3.309, 4.565, 8.531], [6.03, 0.002, 5.414], [0.724, 1.404, 5.437], [6.454, 1.935, 14.651], [3.14, 2.182, 22.766], [4.891, 3.299, 23.047], [-0.356, 4.709, 22.565], [4.884, 4.67, 24.516], [1.32, 3.39, 20.882], [6.375, -0.367, 20.558], [2.97, 4.615, 20.42], [6.643, 0.716, 24.156], [6.641, -0.541, 22.574], [5.985, 6.143, 18.99], [1.39, 9.919, 24.528], [5.103, 2.138, 19.28], [6.638, 7.433, 22.757], [4.928, 8.737, 20.951], [1.467, 8.694, 20.951], [-0.169, 3.69, 18.786], [1.479, 7.341, 19.129], [3.282, 9.956, 20.474], [10.045, 4.749, 20.493], [-0.234, 9.944, 20.358], [3.129, 4.71, 22.565], [8.393, 2.329, 18.456], [8.394, 3.297, 23.05], [8.387, 4.672, 24.517], [6.349, 6.799, 16.275], [6.051, 9.395, 17.177], [8.396, 9.92, 24.526], [4.891, 9.92, 24.53], [4.888, 8.55, 23.057], [1.278, 2.122, 18.983], [3.138, -0.542, 22.573], [2.883, 8.77, 18.774], [-0.357, 2.182, 22.767], [3.134, 5.961, 24.15], [1.391, 3.3, 23.053], [6.801, 4.869, 20.331], [-0.358, -0.54, 22.569], [-0.363, 7.434, 22.76], [4.894, 1.862, 24.576], [1.383, 7.113, 24.58], [8.41, 3.51, 20.906], [8.546, 5.958, 20.039], [7.007, 1.149, 19.479], [3.142, 0.713, 24.156], [4.854, 1.009, 21.057], [8.298, 9.261, 20.745], [1.209, 5.94, 20.544], [1.394, 1.862, 24.584], [4.889, 7.11, 24.578], [1.664, 8.805, 13.022], [0.447, 2.106, 16.87], [6.636, 5.963, 24.146], [3.168, 3.06, 19.156], [6.634, 4.708, 22.561], [6.758, 0.329, 15.958], [8.389, 8.55, 23.053], [-0.357, 0.711, 24.157], [5.308, 1.876, 17.172], [4.626, 0.134, 15.305], [7.362, 5.586, 14.956], [6.645, 2.184, 22.763], [8.384, 7.112, 24.577], [-0.084, 8.674, 18.882], [1.65, 0.633, 20.234], [1.387, 8.55, 23.054], [3.136, 7.433, 22.766], [0.784, 4.832, 14.836], [4.916, 3.871, 20.841], [1.388, 4.67, 24.527], [8.392, 1.863, 24.583], [3.607, 7.616, 16.359], [-0.363, 5.964, 24.15], [4.213, 9.335, 12.931], [4.348, 2.786, 15.465], [8.116, 7.653, 18.036], [9.037, 6.223, 15.785], [0.638, 6.315, 17.63], [2.591, 1.153, 17.556], [0.466, 3.038, 12.874], [5.734, 4.466, 15.647], [3.879, 9.665, 17.042], [-0.143, 4.544, 16.532], [0.721, 4.335, 9.438], [0.762, 7.737, 15.077], [3.238, 6.0, 18.995], [6.632, 3.52, 18.889], [1.587, 10.038, 15.961], [4.579, 0.079, 18.961], [6.473, 2.599, 12.193], [4.724, 5.904, 17.216], [8.192, 1.017, 17.042], [8.504, 3.818, 16.974], [9.872, 1.178, 19.393], [3.4, 4.312, 16.601]]}, "run_times": ["melt and quench of 2 cells with the learned potential PET-MAD, 64 runs (166 atoms): 2,533 to 7,048 s each on 4 vCPUs (AMD EPYC, Intel Xeon).", "r²SCAN relaxation, 128 runs (166 atoms): 292 to 1,799 s each on 16 vCPUs (AMD EPYC, Intel Xeon).", "HSE06 single point, 4 runs (166 atoms): 450 to 884 s each on 16 vCPUs (AMD EPYC, Intel Xeon)."]}